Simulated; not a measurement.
{"formula": "SrCo4As12", "space_group": "Im-3", "property": "magnetic moments under pressure", "method": {"name": "r²SCAN, from cells of slightly less and more volume with the shape and atoms relaxed, at 0 K", "program": "dft", "known_error": "In our tests of r²SCAN on three strongly magnetic metals, the net moment's fall with pressure was within 12% of the measured one in two of them, but three times too small in YFe₂, and in 29 crystals whose d ln m/d ln V was 1 or more, another meta-GGA found no magnetic order in half, and typically differed by a factor of two in the rest."}, "notes": ["The remaining notes are on the crystal's structure and ground state.", "r²SCAN puts the magnetic metals Cr, Fe and Co too low in energy beside many of their compounds, so one that has been made can seem unstable, most of all where that element is among its competing phases.", "r²SCAN can give a metal moments that are too large, or that the real one lacks, and can choose the wrong order."], "structure": {"cell": {"a": 8.336}, "sites": [["Sr", "2a", 0, 0, 0], ["Co", "8c", 0.25, 0.25, 0.25], ["As", "24g", 0, 0.1537, 0.347]], "relaxed_in": "r²SCAN", "starting_structure": "a calculated one from the Alexandria database"}, "values": {"log_moment_slope_with_log_volume": 1.53, "hydrostatic_bulk_modulus_GPa": 113}, "ground_state": {"method": "r²SCAN", "program": "dft", "energy_above_hull_meV_per_atom": 51, "magnetic_order": "ferromagnetic"}, "notes_on_the_results": {"notes": ["With 2% less and more volume (steps of 0.02 in ln V), and the shape and atoms relaxed, in the same magnetic order, the pressure changes by +2.37 and −2.15 GPa, which is a bulk modulus of 113 GPa.", "The integral of the spin density's size, which is 0.18 μB per atom, changes by −2.86% when squeezed and by +3.27% when stretched, so d ln m/d ln V is 1.53. The net moment changes by −0.001 and 0.000 μB per formula unit."]}, "run_times": {"this_property": ["r²SCAN relaxation in a fixed cell, 3 runs (17 atoms, 7×7×7 k-mesh, spin-polarised): from 28 s to 35 s (both of those: 2 steps) on 16 vCPUs (AMD EPYC), summing to 96 s."]}}